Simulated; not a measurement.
{"formula": "Tl2SeO4", "space_group": "Pnma", "property": "the elastic constants, and the bulk, shear and Young's moduli", "method": {"name": "small strains, starting from the crystal as relaxed in AM05", "program": "VASP 6.6.1", "run_in": "AM05", "as_run": ["VASP strained the relaxed crystal, in AM05."], "in_general": "The cell is strained slightly along each independent direction, its atoms are relaxed, and the elastic constants are read from the stresses, in the ground state's own method and magnetic order. The moduli are Hill's means for a dense polycrystal at 0 K. They say how a perfect crystal gives at first, and nothing of when it yields or breaks. Our DFT code, VASP or ABINIT gives the forces and stresses, and our own scripts fit the constants to them. Outside our DFT code they also relax the atoms, and they correct VASP's stress for its cutoff."}, "notes": ["VASP strained the relaxed crystal, in AM05."], "caution": "Some of these results are doubtful; see the notes after them.", "values": {"bulk_modulus_in_GPa": null, "shear_modulus_in_GPa": null, "Young's_modulus_in_GPa": null}, "structure": {"cell": {"a": 8.045, "b": 5.871, "c": 11.697}, "sites": [["Tl", "4c", 0.0363, 0.25, 0.2218], ["Tl", "4c", 0.3174, 0.25, 0.9173], ["Se", "4c", 0.2919, 0.25, 0.5683], ["O", "4c", 0.2885, 0.25, 0.4253], ["O", "4c", 0.4839, 0.25, 0.62], ["O", "8d", 0.194, 0.015, 0.6122]], "relaxed_in": "AM05", "starting_structure": "a measured one from the Crystallography Open Database"}, "notes_on_the_results": {"notes": ["Stiffness: a strain of about 1% moves atoms by up to 0.20 Å, too far for the stresses to be taken as linear in it, so there are no reliable elastic constants. The crystal is very soft along that motion, or unstable. Atoms of the site O3 move furthest, one of them roughly along [2−1−1], under the strain ε₁ = +1%, ε₄ = +1.5% (x along a and y in the plane of a and b).", "A linear fit to the stresses all the same gives, in GPa, C₁₁ = 17.8, C₁₂ = 6.1, C₁₃ = 3.9, C₂₂ = 35.1, C₂₃ = 3.2, C₃₃ = 10.3, C₄₄ = −3.6, C₅₅ = 7.3, C₆₆ = 2.8 (atoms relaxed under strains of about 1%, x along a and y in the plane of a and b). By those the crystal would be mechanically unstable. These numbers may be far off, and don't count as results."]}, "run_times": {"this_calculation": ["The learned potential PET-OMat, finite-difference Hessian to precondition DFT's relaxation, 6 runs (28 atoms): 17 to 19 s each on 4 vCPUs (AMD EPYC), summing to 1.8 min.", "VASP, AM05 relaxation in a fixed cell for the elastic constants, 6 runs (28 atoms, 36 k-points): from 11 min (5 steps) to 67 min (21 steps) on 32 vCPUs, summing to 3.0 h.", "Together these used 97 vCPU-hours."]}}